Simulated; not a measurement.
{"formula": "Cr4Se3S3", "space_group": "R3", "property": "phonon spectrum", "method": {"name": "harmonic phonons by finite displacements in r²SCAN", "program": "The DFT code for the forces and phonopy 4.13 for the interpolation, with our own scripts for the force constants and sums", "known_error": "In our tests of r²SCAN on magnetic insulators, mostly with a U, the highest optical frequency at Γ, without any longitudinal shift, was typically 1% from the measured one and at worst 35% (17 crystals), and the entropy, which lacks the spins' part, up to 22% too low (4)."}, "notes": ["The force constants are from frozen waves at 4 distinct wavevectors, on a superlattice that is at least 12 Å across.", "The LO–TO splitting is from Born charges and ε∞ found by perturbation theory with PBEsol+U, on the crystal as relaxed in PBEsol+U, with a U of 2.8 eV on Cr, so the longitudinal modes and the highest frequency are less sure than the rest.", "The optical frequencies at Γ are without the shift of the longitudinal modes.", "The sums over the modes are given whether or not the crystal survives to each temperature, and leave out anharmonicity, thermal expansion and the spins' part.", "An instability between the calculated wavevectors could be missed, as could a weak one to a uniform strain.", "The Debye temperature is that of a Debye spectrum with the same mean frequency, and can lie far from the usual one, which rests on the sound waves.", "The dispersion's lines are in the reciprocal axes of the conventional cell, and run from Γ up to the wave that doubles the primitive cell. A point with * is interpolated, which is least sure for the lowest branches, and can make a real mode imaginary. At ζ = 0 the longitudinal modes have their shift for that direction.", "Wavevectors q are in the reciprocal axes of the conventional cell.", "The remaining notes are on the crystal's structure and ground state.", "r²SCAN can choose the wrong magnetic order, or give one to a crystal that really has none."], "caution": "The crystal's structure or ground state is in some doubt; see the notes after the results.", "values": {"has_imaginary_modes": false, "highest_frequency_cm-1": 369, "optical_frequencies_at_gamma_cm-1": [127, 127, 140, 142, 158, 158, 196, 196, 199, 204, 204, 218, 218, 227, 236, 236, 247, 256, 285, 288, 288, 312, 315, 315, 336, 336, 341], "highest_longitudinal_frequency_at_gamma_cm-1": 354, "frequencies_at_zone_boundary_cm-1": {"q = (0, 0, 3/2)": [66, 66, 96, 132, 132, 137, 143, 150, 150, 168, 168, 196, 208, 208, 222, 222, 222, 236, 251, 251, 265, 285, 287, 287, 310, 314, 314, 339, 339, 369], "q = (1/2, 0, 1/2)": [75, 96, 100, 114, 119, 131, 135, 140, 158, 172, 183, 189, 202, 208, 213, 216, 230, 236, 246, 255, 261, 286, 297, 299, 302, 310, 319, 340, 346, 354], "q = (0, 1/2, 1)": [80, 97, 102, 111, 117, 120, 128, 129, 156, 174, 192, 193, 206, 210, 216, 224, 231, 237, 246, 253, 254, 286, 294, 295, 302, 315, 317, 334, 340, 351]}, "dispersion_cm-1": {"(ζ, 0, 0)": {"ζ = 0": [0, 0, 0, 127, 128, 139, 142, 158, 158, 196, 196, 199, 204, 206, 218, 220, 227, 236, 237, 247, 256, 285, 288, 289, 312, 315, 317, 336, 341, 349], "ζ = 3/4*": [69, 74, 95, 119, 123, 137, 142, 149, 159, 167, 173, 194, 204, 211, 214, 221, 230, 234, 247, 252, 264, 287, 293, 298, 304, 311, 316, 336, 342, 359], "ζ = 3/2": [80, 97, 102, 111, 117, 120, 128, 129, 156, 174, 192, 193, 206, 210, 216, 224, 231, 237, 246, 253, 254, 286, 294, 295, 302, 315, 317, 334, 340, 351]}, "(ζ, ζ, 0)": {"ζ = 0": [0, 0, 0, 127, 128, 139, 142, 158, 158, 196, 196, 199, 204, 206, 218, 220, 227, 236, 237, 247, 256, 285, 288, 289, 312, 315, 317, 336, 341, 349], "ζ = 1/3*": [89, 100, 103, 107, 114, 125, 130, 136, 149, 170, 191, 194, 202, 213, 217, 220, 234, 238, 243, 248, 259, 287, 288, 296, 302, 313, 322, 337, 343, 354], "ζ = 1/2": [80, 97, 102, 111, 117, 120, 128, 129, 156, 174, 192, 193, 206, 210, 216, 224, 231, 237, 246, 253, 254, 286, 294, 295, 302, 315, 317, 334, 340, 351]}, "(0, 0, ζ)": {"ζ = 0": [0, 0, 0, 127, 127, 140, 143, 158, 158, 196, 196, 204, 204, 208, 218, 218, 228, 236, 236, 247, 263, 285, 288, 288, 312, 315, 315, 336, 336, 354], "ζ = 3/4*": [46, 46, 66, 128, 129, 137, 143, 153, 155, 180, 186, 203, 205, 207, 218, 223, 224, 241, 244, 245, 264, 285, 286, 290, 310, 314, 315, 337, 338, 362], "ζ = 3/2": [66, 66, 96, 132, 132, 137, 143, 150, 150, 168, 168, 196, 208, 208, 222, 222, 222, 236, 251, 251, 265, 285, 287, 287, 310, 314, 314, 339, 339, 369]}}, "density_of_states": {"bin_width_cm-1": 20, "percent_of_modes": [0, 0, 1, 3, 4, 7, 10, 6, 3, 6, 11, 10, 8, 2, 10, 10, 4, 6, 0]}, "mean_frequency_cm-1": 217, "mean_frequency_by_element_cm-1": {"Cr": 220, "Se": 164, "S": 266}, "debye_temperature_of_the_mean_frequency_K": 416, "widest_gap_cm-1": 20, "branch_groups": [{"branches": 21, "range_cm-1": [0, 265], "kinetic_energy_percent": {"Se": 42, "Cr": 41, "S": 17}}, {"branches": 6, "range_cm-1": [285, 322], "kinetic_energy_percent": {"S": 51, "Cr": 45}}, {"branches": 3, "range_cm-1": [334, 369], "kinetic_energy_percent": {"S": 75, "Cr": 24}}], "zero_point_energy_meV_per_atom": 40.4, "vibrational_free_energy_meV_per_atom": {"50 K": 40, "100 K": 38, "200 K": 24, "298 K": 1, "600 K": -113, "1000 K": -322}, "vibrational_entropy_J_per_K_mol_atoms": {"50 K": 1.7, "100 K": 7.2, "200 K": 18.7, "298 K": 27.2, "600 K": 43.7, "1000 K": 56.3}, "isochoric_heat_capacity_J_per_K_mol_atoms": {"50 K": 4.2, "100 K": 12.3, "200 K": 20.1, "298 K": 22.6, "600 K": 24.3, "1000 K": 24.7}, "isochoric_specific_heat_at_298_K_J_per_g_K": 0.417, "mean_on_site_force_constant_N_per_m": {"Cr": 166, "Se": 142, "S": 144}, "rms_displacement_along_one_axis_at_298_K_Å": {"Cr": 0.076, "Se": 0.078, "S": 0.079}, "rms_displacement_along_one_axis_at_0_K_Å": {"Cr": 0.042, "Se": 0.039, "S": 0.048}, "rms_displacement_by_axis_at_298_K_Å": {"Cr": {"c": 0.076, "perpendicular to c": 0.076}, "Se": {"c": 0.083, "perpendicular to c": 0.076}, "S": {"c": 0.084, "perpendicular to c": 0.077}}}, "structure": {"cell": {"a": 6.117, "c": 17.286}, "sites": [["Cr", "3a", 0, 0, -0.0104], ["Cr", "3a", 0, 0, 0.1542], ["Cr", "3a", 0, 0, 0.3385], ["Cr", "3a", 0, 0, 0.6667], ["Se", "9b", 0.0042, 0.6576, 0.9127], ["S", "9b", 0.0166, 0.345, 0.7394]], "relaxed_in": "r²SCAN", "starting_structure": "a calculated one from the Materials Project"}, "ground_state": {"method": "r²SCAN", "program": "dft", "energy_above_hull_meV_per_atom": 11, "magnetic_order": "antiferromagnetic"}, "notes_on_the_results": {"notes": ["The zone's boundary is listed only where a wave doubles the cell. The softest mode there has 50% of its kinetic energy on Se, 34% on Cr and 15% on S, and moves the atoms mostly perpendicular to c.", "The forces are those of its calculated antiferromagnetic order at 0 K.", "The remaining notes are on the crystal's structure and ground state.", "Against the structure on which the magnetic orders were first compared, the lowest one's relaxation shifts atoms by up to 0.06 Å.", "Without a U, the gap in r²SCAN of a compound with moments on an open d shell can be several times too narrow."]}, "run_times": {"this_property": ["r²SCAN single point, 93 runs (spin-polarised): from 49 s (20 atoms, 144 k-points) to 3.7 min (40 atoms, 72 k-points) on 16 vCPUs, summing to 3.4 h.", "PBEsol+U single point, 12 runs (20 atoms, spin-polarised): from 9 s (16 k-points, light settings) to 46 s (32 k-points) on 4 vCPUs (AMD EPYC), summing to 5.2 min.", "PBEsol+U single point, 2 runs (20 atoms, spin-polarised): 15 s (128 k-points) and 15 s (108 k-points) on 16 vCPUs (AMD EPYC).", "PBEsol+U search for the lowest filling of the orbitals, 2 runs (20 atoms, 16 k-points, spin-polarised, light settings): 15 to 44 s each on 4 vCPUs (AMD EPYC).", "PBEsol+U relaxation (20 atoms, 50 k-points, spin-polarised, 5 steps): 18 s on 16 vCPUs (AMD EPYC).", "PBEsol+U single point with band energies, 2 runs (20 atoms, 108 k-points, spin-polarised): 22 s (bands at 12 k-points) and 41 s (bands at 69 k-points) on 16 vCPUs (AMD EPYC).", "PBEsol+U DFPT permittivity and Born charges with their ground state (20 atoms, 108 k-points, 256-point k-mesh for the density and further k-points of its own for the field's response, spin-polarised): 2.0 min on 32 vCPUs (AMD EPYC).", "phonopy, phonon spectrum and thermal properties from given force constants (10 atoms): 4 s on 4 vCPUs (AMD EPYC).", "phonopy, phonon density of states from given force constants (10 atoms): 3 s on 4 vCPUs (AMD EPYC).", "phonopy, phonon dispersion from given force constants (10 atoms): 2 s on 4 vCPUs (AMD EPYC).", "Together these used 57 vCPU-hours."]}}